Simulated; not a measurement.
{"formula": "KAg2AsO4", "space_group": "I-42m", "property": "elastic stiffness", "method": {"name": "r²SCAN, from the stresses under small strains with the atoms relaxed, at 0 K", "program": "dft", "known_error": "In our tests of r²SCAN on semiconductors and insulators without moments, the bulk modulus was typically 6% from the measured one (167 crystals), and the shear modulus 4%, mostly too high (57)."}, "notes": ["The remaining notes are on the crystal's structure and ground state.", "r²SCAN puts Cu's and Ag's filled d levels too high, so such a compound's gap is typically 0.8 to 1.5 eV too narrow, and can close."], "caution": "Some of these results are doubtful; see the notes after them.", "structure": {"cell": {"a": 5.936, "c": 6.942}, "sites": [["K", "2a", 0, 0, 0], ["Ag", "4d", 0, 0.5, 0.25], ["As", "2b", 0, 0, 0.5], ["O", "8i", 0.1668, 0.1668, 0.6394]], "relaxed_in": "r²SCAN", "starting_structure": "a measured one from the Crystallography Open Database"}, "values": {"bulk_modulus_GPa": null, "shear_modulus_GPa": null, "young_modulus_GPa": null, "poisson_ratio": null, "elastically_stable": null, "elastic_constants_GPa": null, "density_g_per_cm3": 5.35}, "ground_state": {"method": "r²SCAN", "program": "dft", "energy_above_hull_meV_per_atom": 0, "magnetic_order": "none"}, "notes_on_the_results": {"notes": ["A strain of about 1% moves atoms by up to 0.23 Å, too far for the stresses to be taken as linear in it, so there are no reliable elastic constants. The crystal is very soft along that motion, or unstable. Atoms of the site Ag move furthest, one of them roughly along c, under the strain ε₂ = +1%, ε₅ = −1.5% (x along a and y in the plane of a and b).", "A linear fit to the stresses all the same gives, in GPa, C₁₁ = 96.2, C₁₂ = 56.3, C₁₃ = 47.5, C₃₃ = 64.7, C₄₄ = 20.2, C₆₆ = 14.3 (atoms relaxed under strains of about 1%, x along a and y in the plane of a and b). Hill's mean of those gives a bulk modulus of 60.2 GPa and a shear modulus of 17.6 GPa. These numbers may be far off, and don't count as results."]}, "run_times": {"this_property": ["r²SCAN relaxation in a fixed cell for the elastic constants, 4 runs (8 atoms, 432 k-points): from 20 s (9 steps) to 61 s (6 steps) on 16 vCPUs, summing to 2.4 min."]}}